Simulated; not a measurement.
{"formula": "Rb3K3MgCl8", "space_group": "R-3m", "property": "effective masses", "method": {"name": "r²SCAN+rVV10 without spin–orbit coupling or phonons, as the bare bands' conductivity masses, averaged over each edge's carriers at 300 K", "program": "The DFT code and BoltzTraP2 26.3.1", "known_error": "We have no test on bands as narrow as its holes', whose masses depend strongly on the functional, and whose real carriers often hop as small polarons, while in our tests the electrons' masses of 12 semiconductors were 8% off HSE06's."}, "notes": ["A carrier's mass is the harmonic mean over directions.", "The distance to the next band is the least at one k-point, among the states within 0.1 eV of the edge.", "Coordinates of k are in the reciprocal axes of the conventional cell.", "The remaining notes are on the crystal's structure and ground state.", "The gap of a halide in r²SCAN+rVV10 is typically 25 to 35% too narrow, by our tests."], "structure": {"cell": {"a": 8.772, "c": 22.291}, "sites": [["Rb", "9d", 0.5, 0, 0.5], ["K", "9e", 0.5, 0, 0], ["Mg", "3a", 0, 0, 0], ["Cl", "6c", 0, 0, 0.2549], ["Cl", "18h", 0.1383, 0.8617, 0.0656]], "relaxed_in": "r²SCAN+rVV10", "starting_structure": "a calculated one from the Alexandria database"}, "values": {"electron_mass_mₑ": 0.52, "electron_density_of_states_mass_mₑ": 0.51, "effective_density_of_conduction_states_at_300_K_per_cm3": 9.1e+18, "conduction_bottom_at": "Γ", "distance_to_the_next_conduction_band_eV": 1.61, "hole_mass_mₑ": 6.2, "hole_masses_by_direction_mₑ": {"in the ab plane": 7.4, "along c": 4.7}, "hole_density_of_states_mass_mₑ": 14, "effective_density_of_valence_states_at_300_K_per_cm3": 1.3e+21, "valence_top_at": "zone-boundary point k = (0, 0.5, 1)", "distance_to_the_next_valence_band_eV": 0.0}, "ground_state": {"method": "r²SCAN+rVV10", "program": "dft", "energy_above_hull_meV_per_atom": 41, "magnetic_order": "none"}, "run_times": {"this_property": ["r²SCAN+rVV10 single point with band energies, 5 runs (15 atoms, 25 k-points): from 9 s (bands at 19 k-points) to 31 s (bands at 320 k-points) on 16 vCPUs, summing to 92 s.", "BoltzTraP2, band interpolation and Boltzmann transport (15 atoms, 15 bands, 244 irreducible k-points): 7 s on 4 vCPUs (AMD EPYC).", "Together these used 25 vCPU-minutes."]}}